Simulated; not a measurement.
{"formula": "Nb3Mn2Co7", "space_group": "R-3m", "property": "magnetic ground state among collinear orders", "method": {"name": "r²SCAN", "program": "dft", "known_error": "On metals of V to Ni other than oxides and halides in our tests, it told rightly whether a magnet has a net moment or is an antiferromagnet in 82 of 96, made strong magnets' net moments 14% too large on average, and gave moments to 13 of 22 that have no magnetic order. Its competing phases and elements may have used any of our builds. Put on one zero, their energies agreed within 0.13 meV per atom in nine of ten, but about one magnetic run in fifty ended in another state."}, "notes": ["The moments are spins alone, and a site's is that within a sphere whose radius is about 0.4 of its atom's shortest bond.", "A label such as Nb1 counts that element's sites, in the structure's order.", "Moments that are too large can reverse the polarisation's sign, as they do in iron.", "r²SCAN puts the magnetic metals Cr, Fe and Co too low in energy beside many of their compounds, so one that has been made can seem unstable, most of all where that element is among its competing phases.", "In our tests r²SCAN made most magnetic metals' net moments too large, a few by over half. A weak moment can be several times too large, and even a large one may not be real."], "caution": "Some of these results are doubtful; see the notes after them.", "structure": {"cell": {"a": 4.817, "c": 23.328}, "sites": [["Nb", "3a", 0, 0, 0], ["Nb", "6c", 0, 0, 0.1437], ["Mn", "6c", 0, 0, 0.3341], ["Co", "3b", 0, 0, 0.5], ["Co", "18h", 0.1645, 0.8355, 0.2467]], "relaxed_in": "r²SCAN", "starting_structure": "a calculated one from the Alexandria database"}, "values": {"magnetic_order": "ferrimagnetic", "kind_of_order_is_decided_in_this_method": true, "net_moment_μB_per_formula_unit": 14.86, "magnetisation_T": 1.11, "site_moments_μB": {"Nb1": -0.99, "Nb2": -0.07, "Mn": 3.06, "Co1": 1.8, "Co2": 1.56}, "spin_polarisation_at_fermi_level_percent": -13, "list_of_orders": [{"order": "parallel spins on Mn, Co1 and Co2 with Nb1 opposed", "energy_meV_per_magnetic_atom": 0}, {"order": "Co opposed to Mn (spins opposed in none of the Co1–Co2 pairs at 2.34 Å, none of the Co2–Co2 pairs at 2.38 Å, all of the Co2–Mn pairs at 2.45 Å and all of the Co1–Mn pairs at 3.87 Å)", "energy_meV_per_magnetic_atom": 86}, {"order": "spins opposed in none of the Co1–Co2 pairs at 2.34 Å, 2/3 of the Co2–Co2 pairs at 2.38 Å, 1/3 of the Co2–Mn pairs at 2.45 Å and none of the Co1–Mn pairs at 3.87 Å", "energy_meV_per_magnetic_atom": 88}, {"order": "spins opposed in all of the Co1–Co2 pairs at 2.34 Å, none of the Co2–Co2 pairs at 2.38 Å, all of the Co2–Mn pairs at 2.45 Å and none of the Co1–Mn pairs at 3.87 Å (0.9 to 1.3 μB on Co)", "energy_meV_per_magnetic_atom": 111}]}, "ground_state": {"method": "r²SCAN", "program": "dft", "energy_above_hull_meV_per_atom": 162}, "notes_on_the_results": {"notes": ["By their coarse meshes of k-points, the list's energies can be several meV off.", "The polarisation is averaged over about 0.1 eV, and is negative since it favours the minority spin.", "This is the lowest state found from 12 collinear starts. The list's distances and energies, per Mn or Co atom, are from rougher runs with fewer k-points, on the structure relaxed from parallel spins. With the two compared states relaxed and with the full k-points, the best other state whose large spins aren't parallel (spins opposed in all of the Co1–Co2 pairs at 2.34 Å, none of Co2–Co2 at 2.38 Å, all of Co2–Mn at 2.45 Å and none of Co1–Mn at 3.87 Å) lies 31 meV per Mn or Co atom higher. The list leaves out further states, from +90 up.", "The best other state, which lay at +111 meV per Mn or Co atom in the rougher runs, has relaxed into a structure that differs from the ground state's by a strain of up to 4.8% and shifts of up to 0.17 Å. A start with parallel spins that is relaxed from there reaches no clearly lower form."]}}